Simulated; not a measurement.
{"formula": "LaNiAuSn2", "space_group": "P4/nmm", "property": "optical response and colour of a metal", "method": {"name": "r²SCAN", "program": "dft", "known_error": "In our tests on 21 metals, its reflectance near 633 nm missed the measured one by 4 percentage points in the median, but by 19 to 28 in copper, TiN and AuAl₂, and in an earlier test by 38 in VN."}, "notes": ["The spectrum is that of independent particles, without local fields or spin–orbit coupling. The free electrons' damping isn't calculated, but taken as 0.1 eV. The transitions between bands are smeared by 0.1 eV, and their lifetimes, which would smooth peaks and dips, are left out.", "A reflectance is a flat surface's at normal incidence, and the colour is that of its mirror reflection in daylight. They and ε are means over polarisations. The film is free-standing and has that mean ε, and the sunlight is AM1.5G. The sphere is far smaller than the wavelength, and a value for a range is a mean over photon energy. The dip is the lowest clear local minimum from 390 to 750 nm, and its place is only rough.", "r²SCAN puts the filled d bands of Au too high, so any transitions from them begin too low, in a true metal by some tenths of an eV. r²SCAN misplaces the f levels of La, so the transitions from or to them are unreliable.", "The lowest plasmon is taken as the first energy at which ε₁ rises through zero with an ε₂ under 2, or under 5 if that zero is sharp. The strongest peak of energy loss can lie far higher. Over 8 eV ε₁ often grazes zero, so the plasmon can be many eV wide, and another zero could have counted. Its energy hasn't been tested against measurement."], "values": {"unscreened_plasma_energy_of_free_electrons_eV": 4.72, "least_unscreened_plasma_energy_over_polarisations_eV": 3.98, "polarisation_of_plasmon_and_onset": "across c", "lowest_plasmon_eV": 12.92, "interband_onset_eV": null, "reflectance_percent": {"450 nm": 43, "550 nm": 51, "633 nm": 50, "650 nm": 51}, "permittivity_at_633_nm": {"ε1": 0.13, "ε2": 16}, "dip_in_reflectance": {"wavelength_nm": 430, "reflectance_percent": 43}, "interband_ε2": {"0.5 eV": 39, "0.75 eV": 35, "1 eV": 24, "1.25 eV": 17, "1.5 eV": 17, "2 eV": 16, "3 eV": 12, "5 eV": 7.9}, "colour_CIELAB": {"L*": 76, "a*": -1, "b*": 7, "C*": 7}, "sunlight_absorbed_by_an_opaque_piece_percent": 44, "daylight_through_a_10_nm_film_percent": 29, "width_of_hyperbolic_range_eV": 0.0, "absorption_of_a_small_sphere_in_water_um2_per_um3": {"400 to 700 nm": 17, "700 to 1350 nm": 7.1}, "mean_interband_ε2_from_800_to_2500_nm": 26}, "structure": {"origin_choice": 2, "cell": {"a": 4.585, "c": 10.452}, "sites": [["La", "2c", 0.25, 0.25, 0.2518], ["Ni", "2c", 0.25, 0.25, 0.6109], ["Au", "2a", 0.75, 0.25, 0], ["Sn", "2b", 0.75, 0.25, 0.5], ["Sn", "2c", 0.25, 0.25, 0.8479]], "relaxed_in": "r²SCAN", "starting_structure": "a calculated one from the Open Quantum Materials Database"}, "ground_state": {"method": "r²SCAN", "program": "dft", "energy_above_hull_meV_per_atom": 0, "magnetic_order": "none"}, "notes_on_the_results": {"notes": ["The free electrons' plasma energy is 4.72 eV (5.0 across c and 4.0 along c). The plasmon is given for light polarised across c, where the crystal conducts best. That polarisation's ε₁ first rises through zero at 1.32 eV, but with an ε₂ of 19 that is too damped to count as a plasmon. The lowest zero that is sharp, or has little loss, is the plasmon at 12.92 eV.", "For light polarised across c, the ε₂ of the transitions between bands is already over 1 at 0.3 eV, the lowest energy that is looked at, so no onset is given. A clear window, in which it stays under 1 just above the plasmon, is looked for only where the plasmon lies under 5 eV.", "At 633 nm, by axis, ε is −0.49 + 18i across c and 1.4 + 13i along c. Depending on the polarisation, it reflects 53% across c and 45% along c, a contrast of 8 points.", "The absorption of a small sphere of it in water has no strong, clear peak between 0.5 and 5 eV, but rises to 61 μm² per μm³ by 5 eV. The sphere's plasmon needs ε₁ near −3.5 and a small ε₂.", "From 1.86 eV to 2.54 eV, ε₁ is negative for one polarisation and positive for another, and that is the widest of several such stretches. But to count as hyperbolic it has to be larger in size than ε₂ in both, and no such range is 0.05 eV wide. Within that stretch it comes nearest at 2.41 eV, where ε is −1.4 + 13i across c and 1.3 + 12i along c."]}, "run_times": {"this_property": ["r²SCAN single point with independent-particle optics (10 atoms, 294 k-points, 147-point k-mesh for the optics, 175 bands, k·p interpolation between the k-points): 1.8 min on 4 vCPUs (AMD EPYC)."]}}